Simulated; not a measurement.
{"formula": "Sr3Cr2O8", "space_group": "P-1", "property": "magnetic ground state among collinear orders", "method": {"name": "r²SCAN+U (U = 1 eV on Cr)", "program": "dft", "known_error": "On oxides and halides with a U in our tests, it told rightly whether a magnet has a net moment or is an antiferromagnet in 158 of 184, missed measured ordered moments by 0.3 μB on average, and gave an order to 10 of 11 that really have none. Its competing phases and elements may have used any of our builds. Put on one zero, their energies agreed within 0.13 meV per atom in nine of ten, but about one magnetic run in fifty ended in another state."}, "notes": ["The moments are spins alone, and a site's is that within a sphere whose radius is about 0.4 of its atom's shortest bond.", "A label such as Cr1 counts that element's sites, in the structure's order."], "caution": "Some of these results are doubtful; see the notes after them.", "values": {"magnetic_order": "ferromagnetic", "kind_of_order_is_decided_in_this_method": false, "net_moment_μB_per_formula_unit": 2.0, "magnetisation_T": 0.13, "site_moments_μB": {"Cr1": 0.77, "Cr2": 0.77}, "list_of_orders": [{"order": "parallel spins", "energy_meV_per_magnetic_atom": 0}, {"order": "spins opposed in none of the Cr1–Cr2 pairs at 3.79 Å, all of the Cr1–Cr1 pairs at 4.25 Å, all of the Cr2–Cr2 pairs at 4.29 Å and all of the Cr1–Cr2 pairs at 4.33 Å", "energy_meV_per_magnetic_atom": 0.5}, {"order": "spins opposed in none of the Cr1–Cr2 pairs at 3.79 Å, all of the Cr1–Cr1 pairs at 4.25 Å, none of the Cr2–Cr2 pairs at 4.29 Å and none of the Cr1–Cr2 pairs at 4.33 Å", "energy_meV_per_magnetic_atom": 0.7}, {"order": "spins opposed in all of the Cr1–Cr2 pairs at 3.79 Å, none of the Cr1–Cr1 pairs at 4.25 Å, none of the Cr2–Cr2 pairs at 4.29 Å and none of the Cr1–Cr2 pairs at 4.33 Å", "energy_meV_per_magnetic_atom": 4.6}]}, "measured": ["Measured on Sr3Cr2O8 (monoclinic, orbitally ordered, C2/c): saturation moment per atom 0.1515 μB (single crystal, in a saturating field, 1.5 K, pulsed high-field magnetisation)."], "structure": {"cell": {"a": 5.575, "b": 7.423, "c": 9.314, "alpha": 69.55, "beta": 89.89, "gamma": 89.78}, "sites": [["Sr", "2i", 0.2051, 0.2482, 0.2522], ["Sr", "2i", 0.2474, 0.6605, 0.4447], ["Sr", "2i", 0.25, 0.8483, 0.0409], ["Cr", "2i", 0.2603, 0.0633, 0.6541], ["Cr", "2i", 0.2608, 0.4405, 0.8421], ["O", "2i", 0.0117, 0.0492, 0.7657], ["O", "2i", 0.0372, 0.4741, 0.7105], ["O", "2i", 0.2177, 0.6144, 0.9158], ["O", "2i", 0.2235, 0.8973, 0.5719], ["O", "2i", 0.2452, 0.2188, 0.9815], ["O", "2i", 0.2873, 0.286, 0.5177], ["O", "2i", 0.4666, 0.5498, 0.2415], ["O", "2i", 0.4925, 0.97, 0.2334]], "relaxed_in": "r²SCAN+U (U = 1 eV on Cr)", "starting_structure": "a calculated one from the Alexandria database"}, "ground_state": {"method": "r²SCAN+U", "program": "dft", "energy_above_hull_meV_per_atom": 0}, "notes_on_the_results": {"notes": ["By their coarse meshes of k-points, the list's energies can be several meV off.", "The magnetic order is undecided, since the lowest states are too close to rank with confidence. One of them has opposed spins and no net moment, and the values are for another.", "This is the lowest state found from 41 collinear starts. The list's distances and energies, per Cr, are from rougher runs with fewer k-points, on the structure relaxed from parallel spins. With the full k-points, and relaxed only where that promised a gain, the best other state lies 0.5 meV per Cr higher. The gap depends on the order: in r²SCAN+U and on the same k-points, another state, with opposed spins and no net moment, has a gap that is 0.19 eV wider. In the rougher runs, an opposed order at +1.8 meV per Cr has a gap in r²SCAN+U that is 0.28 eV wider than parallel spins'. The list leaves out further states, from +1.3 up.", "The electrons with a U may settle in several states, and this is the lowest that a search found in this cell.", "In our tests on oxides of tetravalent or pentavalent Cr, so narrow a gap in r²SCAN with a U was typically a quarter of HSE06's. So it may be several times too narrow, though the only one that we could set against measurement was too wide."]}}